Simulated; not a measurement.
{"formula": "Mg2PdAu8", "space_group": "C2/m", "property": "Bader charges", "method": {"name": "r²SCAN, with Bader's analysis of the density", "program": "our DFT code", "known_error": "In our tests on over 100 crystals, our DFT code's and VASP's mean charges of an element differed by 0.01 e in the median, and by about 0.3 e at most, in perchlorates, where our DFT code's match a calculation with all the electrons."}, "notes": ["Sites are numbered by element in the order of the structure's list, and are given only where an element's atoms differ by 0.05 e or more.", "A Bader charge is not an oxidation state: in a salt it's usually smaller, and in an alloy it also counts how the atoms share the space.", "Our own script averages the atoms' charges, and gives any maximum of the density on a bond between two like atoms of a non-metal or metalloid to those atoms.", "Electrons between the atoms, as in an electride, count as an atom's unless the density has a maximum there.", "The values leave out spin–orbit coupling."], "structure": {"cell": {"a": 14.801, "b": 4.054, "c": 6.528, "beta": 106.18}, "sites": [["Mg", "4i", 0.366, 0, 0.8202], ["Pd", "2a", 0, 0, 0], ["Au", "4i", 0.0884, 0, 0.4457], ["Au", "4i", 0.181, 0, 0.9082], ["Au", "4i", 0.2696, 0, 0.3628], ["Au", "4i", 0.4548, 0, 0.259]], "relaxed_in": "r²SCAN", "starting_structure": "a calculated one from the Alexandria database"}, "values": {"mean_charges_e": {"Mg": 1.65, "Pd": -0.34, "Au": -0.37}, "charges_of_unlike_sites_e": {"Au1": -0.31, "Au2": -0.4, "Au3": -0.41, "Au4": -0.36}, "mean_basin_volumes_Å3": {"Mg": 5.5, "Pd": 18.1, "Au": 19.9}}, "ground_state": {"method": "r²SCAN", "program": "our DFT code", "energy_above_hull_meV_per_atom": 6, "magnetic_order": "none"}, "run_times": {"this_property": ["Our DFT code, r²SCAN single point with Bader charges (11 atoms, 512 k-points): 20 s on 16 vCPUs (AMD EPYC)."]}}